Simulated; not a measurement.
{"formula": "Na3HPo", "space_group": "Pm-3m", "property": "electric field gradients and quadrupole couplings", "method": {"name": "r²SCAN", "program": "dft", "known_error": "In our tests on 74 crystals, 83 quadrupole couplings of various elements lay typically 10% from the measured ones, and within 25% four times in five, though small ones can be far off."}, "notes": ["The gradients are for atoms at rest. Vzz is the tensor's principal value of largest size. A coupling is the size of eQVzz/h, for the isotope's tabulated quadrupole moment Q (Stone, IAEA, INDC(NDS)-0833, 2021).", "Spin–orbit coupling is left out, which can move the gradients at and beside Po. In our tests it moved some heavy elements' by next to nothing, and Bi's in Bi₂Se₃ by over half.", "Our tests had no ²H.", "The remaining notes are on the crystal's structure and ground state.", "Nearly all the compounds of Po from which the hull is built are copies of like elements' compounds, so a missing competing phase is likelier than usual.", "Without spin–orbit coupling, the gap in r²SCAN of a compound of Pb, Bi or Po can be far wider than the real one, as it is in PbTe and Bi₂Te₃.", "With spin–orbit coupling a gap in r²SCAN is usually too narrow, so it needn't be nearer the real one than the gap without."], "structure": {"cell": {"a": 4.81}, "sites": [["Na", "3c", 0, 0.5, 0.5], ["H", "1b", 0.5, 0.5, 0.5], ["Po", "1a", 0, 0, 0]], "relaxed_in": "r²SCAN", "starting_structure": "a guess, made by putting other elements into another crystal's structure, with its cell estimated from like compounds, by learned potentials and a fit to DFT's volumes"}, "values": {"sites": {"Na": {"Vzz_1e21_V_per_m2": -0.55, "asymmetry": 0.0, "Vzz_axis": "along ⟨100⟩ (towards a neighbouring H)", "isotope": "23Na", "quadrupole_coupling_size_MHz": 1.39, "highest_NQR_line_MHz": 0.693}, "H": {"Vzz_1e21_V_per_m2": 0.0}, "Po": {"Vzz_1e21_V_per_m2": 0.0}}}, "ground_state": {"method": "r²SCAN", "program": "dft", "energy_above_hull_meV_per_atom": 0, "magnetic_order": "none"}, "notes_on_the_results": {"notes": ["Among the atoms of Na, Vzz lies along 3 different directions."]}, "run_times": {"this_property": ["r²SCAN single point with electric field gradients (5 atoms, 500 k-points): 5 s on 4 vCPUs (Intel Xeon)."]}}